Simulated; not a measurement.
{"formula": "RbYAuTe3", "space_group": "Cmcm", "property": "Mössbauer parameters", "of": {"nucleus": "197Au"}, "method": {"name": "r²SCAN+rVV10", "program": "dft", "known_error": "Those of linear gold(I) were 11 to 38% too small, and those of square-planar gold(III) up to 1.9 mm/s off, most of all where the measured one is near zero."}, "notes": ["Spin–orbit coupling is left out, which can move the gradients at and beside Au and Te. In our tests it moved some heavy elements' by next to nothing, and Bi's in Bi₂Se₃ by over half."], "values": {"sites": {"Au": {"isomer_shift_mm_per_s": null, "quadrupole_splitting_mm_per_s": -0.99, "Vzz_1e21_V_per_m2": -8.44, "asymmetry": 0.79, "Vzz_axis": "along c"}}}, "structure": {"cell": {"a": 4.22, "b": 16.65, "c": 11.272}, "sites": [["Rb", "4c", 0, 0.2454, 0.25], ["Y", "4a", 0, 0, 0], ["Au", "4c", 0, 0.5346, 0.25], ["Te", "4c", 0, 0.9263, 0.25], ["Te", "8f", 0, 0.3705, 0.5514]], "relaxed_in": "r²SCAN+rVV10", "starting_structure": "a calculated one from the Open Quantum Materials Database"}, "ground_state": {"method": "r²SCAN+rVV10", "program": "dft", "energy_above_hull_meV_per_atom": 65, "magnetic_order": "none"}, "notes_on_the_results": {"notes": ["The parameters are for atoms at rest. Velocities are for the γ ray of 77.3 keV. The splitting has the sign of eQVzz, for the ground level's tabulated quadrupole moment Q of +547 mb (Stone, IAEA, INDC(NDS)-0833, 2021).", "At Au the isomer shift comes out as +0.16 mm/s.", "By Löwdin's projections in the DFT code, Au's d orbitals hold 9.69 electrons, and dxy + dx²−y² − (dxz + dyz)/2 − dz² is −0.01, with z along the axis of Vzz. These counts move charge from anions to cations, so they compare only between sites with like neighbours, and to about 0.03 electron. A positive imbalance makes Vzz more positive, but uneven p orbitals, which aren't counted, often outweigh it.", "The isomer shift is against a source in Pt, from the density at the nucleus by a straight line that is fitted to the measured shifts of 12 sites. It misses those by nearly a fifth of their range, so the shift isn't given as a value."]}, "run_times": {"this_property": ["r²SCAN+rVV10 single point with electric field gradients (12 atoms, 450 k-points): 2.2 min on 4 vCPUs (Intel Xeon).", "r²SCAN+rVV10 single point with electric field gradients on a coarser k-mesh as a check (12 atoms, 270 k-points): 1.7 min on 4 vCPUs (Intel Xeon).", "r²SCAN+rVV10 single point (12 atoms, 270 k-points): 53 s on 16 vCPUs (Intel Xeon).", "Together these used 30 vCPU-minutes."]}}